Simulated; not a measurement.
{"formula": "Ni2Mo3O8", "space_group": "P6_3mc", "property": "surface energy and band edges", "of": {"face": "(1 0 -1 2)", "terminations": ["O, with MoO2 at 0.62 Å beneath it as cut", "O, with 2 O at 0.59 Å beneath it as cut"]}, "method": {"name": "r²SCAN+U (U = 2.4 eV on Ni and 2.7 eV on Mo) on a slab", "program": "dft"}, "notes": ["Those differ slightly, which adds to the error of any difference between the runs, and can by itself fail a check.", "The cut isn't flat, but goes round some atoms.", "The cut breaks 8.7 Mo–O (2.08 to 2.13 Å) and 6.2 Ni–O (1.96 to 2.12 Å) bonds per nm², for the two new faces together.", "The slab's two sides differ, so its energy and stress are their means, and any pair of numbers is in the order of the terminations.", "With a U, the d or f electrons at a face may have several states, and no other was sought.", "The slab is bare and stoichiometric. A learned potential (PET-OMat) chose its cut.", "The remaining notes are on the crystal's structure and ground state.", "A U works against bonds between atoms of Mo or W, and favours moments in their place. There are such bonds in this crystal, whose energy above the hull may therefore be much too high, unless the competing phases have them too.", "In our tests on oxides of divalent Mn or Ni, the gap in r²SCAN with a U was mostly too narrow, by up to 1.8 eV.", "r²SCAN+U can choose the wrong magnetic order, or give one to a crystal that really has none."], "caution": "Some of these results are doubtful; see the notes after them.", "structure": {"cell": {"a": 5.745, "c": 9.937}, "sites": [["Ni", "2b", "1/3", "2/3", 0], ["Ni", "2b", "1/3", "2/3", 0.438], ["Mo", "6c", 0.1455, 0.8545, 0.7007], ["O", "2a", 0, 0, 0.0584], ["O", "2b", "1/3", "2/3", 0.8027], ["O", "6c", 0.1691, 0.8309, 0.3165], ["O", "6c", 0.4886, 0.5114, 0.5843]], "relaxed_in": "r²SCAN+U (U = 2.4 eV on Ni and 2.7 eV on Mo)", "starting_structure": "a calculated one from the Materials Cloud three-dimensional crystals database, as copied in the data set Massive Atomic Diversity", "slab": {"atoms": 156, "thickness_A": 21.1, "surface_cell": {"a": 5.75, "b": 14.06, "gamma": 90.0}}}, "values": {"mean_surface_energy_J_per_m2": null, "ionisation_energy_eV": null, "electron_affinity_eV": null}, "ground_state": {"method": "r²SCAN+U", "program": "dft", "energy_above_hull_meV_per_atom": 127, "magnetic_order": "ferromagnetic", "kind_of_order_is_decided_in_this_method": false}, "notes_on_the_results": {"notes": ["As cut, the slab has an electric field inside, from a polar cut or from charge that passes between its sides, and it wasn't relaxed. Another termination of this face needn't have one. Such a field tilts a slab's levels, and makes its energy depend on its thickness. So its figures are unreliable, and none is given as a value.", "The remaining notes are on the crystal's structure and ground state.", "The magnetic order is undecided, since the lowest states are too close to rank with confidence."], "on_the_method": {"known_error": "None applies, since it gives no value."}}, "run_times": {"this_property": ["The learned potential PET-OMat, first guess at the structure, which DFT may not use (26 atoms): 16 s on 4 vCPUs (AMD EPYC).", "The learned potential PET-OMat, screening and relaxations of candidate slabs, 9 runs: from 9 s (at most 96 atoms) to 9.6 min (at most 200 atoms, 10 faces) on 16 vCPUs, summing to 25 min.", "r²SCAN+U single point, with its SCF unconverged (78 atoms, 16 k-points, spin-polarised, cell with vacuum): 31 min on 16 vCPUs (AMD EPYC).", "r²SCAN+U single point, with its SCF unconverged, 2 runs (spin-polarised, cell with vacuum): 91 min (156 atoms, 8 k-points) and 7.0 h (78 atoms, 16 k-points) on 32 vCPUs.", "r²SCAN+U single point, 2 runs (spin-polarised, cell with vacuum): 65 min (78 atoms, 16 k-points) and 13 h (156 atoms, 8 k-points) on 32 vCPUs (Intel Xeon).", "r²SCAN+U single point, 3 runs (26 atoms, spin-polarised): from 31 s (48 k-points) to 1.7 min (56 k-points) on 4 vCPUs (AMD EPYC), summing to 3.4 min.", "r²SCAN+U single point, 2 runs (spin-polarised, cell with vacuum): 2.2 min (78 atoms, 12 k-points) and 16 min (156 atoms, 8 k-points) on 16 vCPUs (AMD EPYC).", "r²SCAN+U single point, 4 runs (spin-polarised): from 26 s (26 atoms, 72 k-points) to 22 min (78 atoms, 100 k-points, cell with vacuum) on 16 vCPUs (AMD EPYC), summing to 29 min.", "r²SCAN+U single point (182 atoms, 8 k-points, spin-polarised, cell with vacuum): 20 min on 32 vCPUs (AMD EPYC).", "r²SCAN+U single point (26 atoms, 81 k-points, spin-polarised): 37 s on 4 vCPUs (AMD EPYC).", "r²SCAN+U relaxation in a fixed cell, with its SCF unconverged (78 atoms, 6 k-points, spin-polarised, cell with vacuum): 20 min on 16 vCPUs (AMD EPYC).", "r²SCAN+U relaxation in a fixed cell (78 atoms, 6 k-points, spin-polarised, cell with vacuum, 18 steps): 4.1 h on 32 vCPUs (AMD EPYC).", "r²SCAN+U relaxation in a fixed cell (26 atoms, 60 k-points, spin-polarised, 6 steps): 2.4 min on 16 vCPUs (AMD EPYC).", "r²SCAN+U single point, out of memory (182 atoms, 30 k-points, spin-polarised, cell with vacuum): 1.8 min on 32 vCPUs (Intel Xeon).", "r²SCAN+U relaxation in a fixed cell, 2 runs (spin-polarised): 76 s (26 atoms, 81 k-points, 5 steps) and 34 min (104 atoms, 4 k-points, cell with vacuum, 41 steps) on 16 vCPUs (AMD EPYC).", "r²SCAN+U single point with band energies (26 atoms, 48 k-points, bands at 1 k-point, spin-polarised): 33 s on 4 vCPUs (AMD EPYC).", "HSE06 single point with band energies (26 atoms, 48 k-points, bands at 1 k-point, spin-polarised): 2.5 min on 16 vCPUs (AMD EPYC).", "Together these used 923 vCPU-hours.", "These runs were for 6 cuts of its faces together."]}}